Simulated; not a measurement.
{"formula": "Tl2HgSnS4", "space_group": "I-42m", "property": "electric field gradients and quadrupole couplings", "method": {"name": "r²SCAN+rVV10", "program": "dft", "known_error": "These runs use's own PAW data, which differ from the ground state's."}, "notes": ["The gradients are for atoms at rest. Vzz is the tensor's principal value of largest size. A coupling is the size of eQVzz/h, for the isotope's tabulated quadrupole moment Q (Stone, IAEA, INDC(NDS)-0833, 2021).", "Spin–orbit coupling is left out, which can move the gradients at and beside Tl, Hg and Sn. In our tests it moved some heavy elements' by next to nothing, and Bi's in Bi₂Se₃ by over half.", "We haven't compared a gradient at Tl and Hg with measurement, so the known error doesn't cover it.", "The remaining notes are on the crystal's structure and ground state.", "The gap in r²SCAN+rVV10 is typically 20 to 30% too narrow, by our tests.", "With spin–orbit coupling a gap in r²SCAN+rVV10 is usually too narrow, so it needn't be nearer the real one than the gap without."], "caution": "Some of these results are doubtful; see the notes after them.", "values": {"sites": {"Tl": {"Vzz_1e21_V_per_m2": -6.79, "asymmetry": 0.18}, "Hg": {"Vzz_1e21_V_per_m2": -13.9, "asymmetry": 0.0, "Vzz_axis": "along c", "isotope": "201Hg", "quadrupole_coupling_size_MHz": 130, "highest_NQR_line_MHz": 65.2}, "Sn": {"Vzz_1e21_V_per_m2": -3.48, "asymmetry": 0.0}, "S": {"Vzz_1e21_V_per_m2": 10.3, "asymmetry": 0.93, "isotope": "33S", "quadrupole_coupling_size_MHz": 17.3, "highest_NQR_line_MHz": 9.81}}}, "structure": {"cell": {"a": 7.768, "c": 6.754}, "sites": [["Tl", "4c", 0, 0.5, 0], ["Hg", "2a", 0, 0, 0], ["Sn", "2b", 0, 0, 0.5], ["S", "8i", 0.1694, 0.1694, 0.2716]], "relaxed_in": "r²SCAN+rVV10", "starting_structure": "a calculated one, made by putting other elements into a structure from the Materials Project or the Crystallography Open Database and relaxing it with the learned potential PET-OMat"}, "ground_state": {"method": "r²SCAN+rVV10", "program": "dft", "energy_above_hull_meV_per_atom": 15, "magnetic_order": "none"}, "notes_on_the_results": {"notes": ["Where the asymmetry is near 1, Vzz's sign and axis say little."]}, "run_times": {"this_property": ["r²SCAN+rVV10 single point with electric field gradients (8 atoms, 192 k-points): 40 s on 4 vCPUs (Intel Xeon)."]}}